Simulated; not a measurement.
{"formula": "La2Cu7In3", "space_group": "P2/m", "property": "electric field gradients and quadrupole couplings", "method": {"name": "r²SCAN", "program": "dft", "known_error": "In our tests on 74 crystals, 83 quadrupole couplings of various elements lay typically 10% from the measured ones, and within 25% four times in five, though small ones can be far off."}, "notes": ["The gradients are for atoms at rest. Vzz is the tensor's principal value of largest size. A coupling is the size of eQVzz/h, for the isotope's tabulated quadrupole moment Q (Stone, IAEA, INDC(NDS)-0833, 2021). A site's number counts its element's sites in the structure's order.", "Spin–orbit coupling is left out, which can move the gradients at and beside In. In our tests it moved some heavy elements' by next to nothing, and Bi's in Bi₂Se₃ by over half.", "At La, In1 and In2, a coarser mesh of k-points may change the gradient by up to a quarter, or by 0.04 × 10²¹ V/m² where it is small."], "caution": "Some of these results are doubtful; see the notes after them.", "values": {"sites": {"La": {"Vzz_1e21_V_per_m2": 3.32, "asymmetry": 0.51, "isotope": "139La", "quadrupole_coupling_size_MHz": 16.5, "highest_NQR_line_MHz": 3.44}, "Cu1": {"Vzz_1e21_V_per_m2": -2.76, "asymmetry": 0.87, "Vzz_axis": "along b", "isotope": "63Cu", "quadrupole_coupling_size_MHz": 14.7, "highest_NQR_line_MHz": 8.23}, "Cu2": {"Vzz_1e21_V_per_m2": 3.08, "asymmetry": 0.9, "Vzz_axis": "at 87° to its shortest bond (to Cu)", "isotope": "63Cu", "quadrupole_coupling_size_MHz": 16.4, "highest_NQR_line_MHz": 9.23}, "Cu3": {"Vzz_1e21_V_per_m2": -3.88, "asymmetry": 0.3, "Vzz_axis": "along b", "isotope": "63Cu", "quadrupole_coupling_size_MHz": 20.6, "highest_NQR_line_MHz": 10.5}, "Cu4": {"Vzz_1e21_V_per_m2": 3.07, "asymmetry": 0.54, "Vzz_axis": "at 89° to its shortest bond (to Cu)", "isotope": "63Cu", "quadrupole_coupling_size_MHz": 16.3, "highest_NQR_line_MHz": 8.55}, "Cu5": {"Vzz_1e21_V_per_m2": 4.45, "asymmetry": 0.44, "Vzz_axis": "along c", "isotope": "63Cu", "quadrupole_coupling_size_MHz": 23.7, "highest_NQR_line_MHz": 12.2}, "In1": {"Vzz_1e21_V_per_m2": 6.68, "asymmetry": 0.14, "isotope": "115In", "quadrupole_coupling_size_MHz": 125, "highest_NQR_line_MHz": 20.8}, "In2": {"Vzz_1e21_V_per_m2": 2.29, "asymmetry": 0.17, "isotope": "115In", "quadrupole_coupling_size_MHz": 42.8, "highest_NQR_line_MHz": 7.11}}}, "structure": {"cell": {"a": 5.32, "b": 4.297, "c": 9.629, "beta": 92.13}, "sites": [["La", "2m", 0.2641, 0, 0.2453], ["Cu", "1b", 0, 0.5, 0], ["Cu", "1e", 0.5, 0.5, 0], ["Cu", "1f", 0, 0.5, 0.5], ["Cu", "2m", 0.2106, 0, 0.5731], ["Cu", "2m", 0.2477, 0, 0.9389], ["In", "1h", 0.5, 0.5, 0.5], ["In", "2n", 0.2259, 0.5, 0.7609]], "relaxed_in": "r²SCAN", "starting_structure": "a guess, made by putting other elements into another crystal's structure, and relaxing or resizing it with learned potentials"}, "ground_state": {"method": "r²SCAN", "program": "dft", "energy_above_hull_meV_per_atom": 44, "magnetic_order": "none"}, "notes_on_the_results": {"notes": ["By Löwdin's projections, Cu2's d orbitals hold 9.76 electrons, and dxy + dx²−y² − (dxz + dyz)/2 − dz² is −0.01, with z along the axis of Vzz; Cu3's d orbitals hold 9.74 electrons, and dxy + dx²−y² − (dxz + dyz)/2 − dz² is −0.02, with z along the axis of Vzz; Cu5's d orbitals hold 9.75 electrons, and dxy + dx²−y² − (dxz + dyz)/2 − dz² is +0.01, with z along the axis of Vzz. These counts move charge from anions to cations, so they compare only between sites with like neighbours, and to about 0.03 electron. A positive imbalance makes Vzz more positive, but uneven p orbitals, which aren't counted, often outweigh it.", "Where the asymmetry is near 1, Vzz's sign and axis say little."]}, "run_times": {"this_property": ["r²SCAN single point with electric field gradients, 2 runs (12 atoms): 31 s (432 k-points) and 44 s (880 k-points) on 16 vCPUs.", "r²SCAN single point (12 atoms, 432 k-points): 36 s on 16 vCPUs (Intel Xeon).", "Together these used 30 vCPU-minutes."]}}